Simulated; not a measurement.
{"formula": "Zr4FeCu3", "space_group": "P4/mmm", "property": "relaxed structure and formation energy", "method": {"name": "r²SCAN", "program": "dft", "known_error": "On magnetic metals in our tests, it missed measured formation enthalpies by 0.08 eV per atom and volumes by 2% on average. Its competing phases and elements may have used any of our builds. Put on one zero, their energies agreed within 0.13 meV per atom in nine of ten, but about one magnetic run in fifty ended in another state."}, "notes": ["A learned potential took the relaxation's first steps, and DFT finished it. No distortion of lower symmetry was looked for, except any that an order of spins or orbitals brings, so the crystal may be unstable against one.", "The hull is built from a list of measured and predicted phases of these elements, in the same method. Most of those were relaxed by a learned potential and then loosely by DFT, which in a few left the potential's cell as it was.", "In our tests the cohesive energies of 22 transition metals missed by 0.4 eV per atom on average, and a compound carries its elements' errors in proportion.", "The states at the Fermi level are averaged over about 0.1 eV.", "A label such as Zr1 counts that element's sites, in the structure's order.", "The formation energy is relative to ω-Zr (lower in r²SCAN than its usual form), ferromagnetic bcc Fe and fcc Cu.", "Our list of phases has no other structure of this formula, so none was compared.", "r²SCAN puts the magnetic metals Cr, Fe and Co too low in energy beside many of their compounds, so one that has been made can seem unstable, most of all where that element is among its competing phases. In our tests, the formation energies of CoSb, Co₂P, Zr₂Co, HfCo₂, FeGe, FeSi and Cr₃Si lay about 0.1 to 0.2 eV per atom above measured ones, but those of Pt's alloys with Cr or Fe (CrPt₃, FePt, FePt₃ and Fe₃Pt) lay about as far below.", "r²SCAN can give a metal moments that are too large, or that the real one lacks, and can choose the wrong order."], "structure": {"cell": {"a": 3.251, "c": 12.996}, "sites": [["Zr", "2g", 0, 0, 0.1196], ["Zr", "2g", 0, 0, 0.3736], ["Fe", "1c", 0.5, 0.5, 0], ["Cu", "1d", 0.5, 0.5, 0.5], ["Cu", "2h", 0.5, 0.5, 0.2458]], "relaxed_in": "r²SCAN", "before_relaxation": {"source": "a calculated one from the Alexandria database", "space_group": "P4/mmm", "cell": {"a": 3.235, "c": 13.191}, "sites": [["Zr", "2g", 0, 0, 0.1172], ["Zr", "2g", 0, 0, 0.3721], ["Fe", "1c", 0.5, 0.5, 0], ["Cu", "1d", 0.5, 0.5, 0.5], ["Cu", "2h", 0.5, 0.5, 0.2453]]}}, "values": {"formation_energy_eV_per_atom": -0.106, "energy_above_hull_meV_per_atom": 57, "cohesive_energy_eV_per_atom": 5.0, "band_gap_eV": 0.0, "states_at_fermi_level_per_eV_per_atom": 0.66, "unenhanced_sommerfeld_coefficient_mJ_per_K2_per_mol_of_atoms": 1.55, "density_g_per_cm3": 7.39, "volume_Å3_per_atom": 17.17, "magnetic_order": "ferrimagnetic", "kind_of_order_is_decided_in_this_method": true, "net_moment_μB_per_formula_unit": 1.2, "dimensions_of_bonding": 3, "is_polar": false, "nearest_neighbours_Å": {"Zr–Fe": 2.77, "Zr–Cu": 2.82}, "neighbours": {"Zr1": "4 Fe at 2.77 Å, 4 Cu at 2.82 Å and 6 Zr (1 at 3.11, 4 at 3.25 and 1 at 3.30 Å)", "Zr2": "8 Cu (4 at 2.83 and 4 at 2.84 Å) and 6 Zr (4 at 3.25, 1 at 3.29 and 1 at 3.30 Å)", "Fe": "8 Zr at 2.77 Å, 2 Cu at 3.19 Å and 4 Fe at 3.25 Å", "Cu1": "8 Zr at 2.83 Å and 6 Cu (4 at 3.25 and 2 at 3.30 Å)", "Cu2": "8 Zr (4 at 2.82 and 4 at 2.84 Å), 1 Fe at 3.19 Å and 5 Cu (4 at 3.25 and 1 at 3.30 Å)"}, "lowest_mixture_of_other_formulas": [{"formula": "Zr7Cu10", "space_group": "Cmce", "share_of_atoms": 0.409, "formation_energy_eV_per_atom": -0.183, "structure_is_from": "the Materials Project"}, {"formula": "Zr2Cu", "space_group": "I4/mmm", "share_of_atoms": 0.404, "formation_energy_eV_per_atom": -0.128, "structure_is_from": "the Materials Project"}, {"formula": "ZrFe2", "space_group": "Fd-3m", "share_of_atoms": 0.188, "formation_energy_eV_per_atom": -0.199, "structure_is_from": "the Materials Project"}], "energy_above_that_mixture_meV_per_atom": 57}, "run_times": {"relaxation_and_ground_state": ["The learned potential PET-OMat, first guess at the structure, which DFT may not use (8 atoms): 8 s on 4 vCPUs (AMD EPYC).", "r²SCAN single point, 3 runs (spin-polarised): from 32 s (8 atoms, 64 k-points) to 70 s (16 atoms, 128 k-points, light settings) on 4 vCPUs (Intel Xeon), summing to 2.6 min.", "r²SCAN relaxation, 4 runs (spin-polarised): from 8 s (8 atoms, 256 k-points, 4 steps) to 69 s (32 atoms, 128 k-points, 4 steps) on 16 vCPUs, summing to 1.8 min.", "r²SCAN single point, 9 runs: from 16 s (8 atoms, 256 k-points, light settings) to 73 s (16 atoms, 128 k-points, spin-polarised, light settings) on 4 vCPUs (Intel Xeon), summing to 7.0 min.", "r²SCAN single point, 9 runs (spin-polarised): from 11 s (8 atoms, 968 k-points) to 83 s (32 atoms, 242 k-points) on 16 vCPUs, summing to 4.5 min.", "r²SCAN single point with band energies (8 atoms, 968 k-points, bands at 175 k-points, spin-polarised): 13 s on 16 vCPUs (AMD EPYC).", "Together these used 2.4 vCPU-hours."]}}